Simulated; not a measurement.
{"formula": "HfP2", "space_group": "Pnma", "property": "surface energy and work function", "of": {"face": "(0 0 1)", "terminations": ["P, with P at 0.68 Å beneath it as cut", "P, with Hf at 0.17 Å beneath it as cut"]}, "method": {"name": "r²SCAN on a slab", "program": "dft", "known_error": "In our r²SCAN tests, work functions were 0.2 eV too low on average and up to 0.7 (37 faces of 16 crystals), and five elements' mean surface energies within 21% of measurement; compounds' are untested."}, "notes": ["The surface stress is rough: in our test on one face of a metal, it went from 0.8 to 1.9 N/m with the mesh and the thickness.", "The slab's two sides differ, so its energy and stress are their means, and any pair of numbers is in the order of the terminations.", "The slab is bare and stoichiometric. A learned potential (PET-OMat) chose its cut and starting positions, from which r²SCAN relaxed it, with its middle held. A reconstruction may have been missed, and no other thickness was tried.", "The values leave out spin–orbit coupling.", "The remaining notes are on the crystal's structure and ground state.", "A real form can lie above another if it is made at high pressure or temperature. DFT can also misrank two forms, as r²SCAN puts rutile above anatase, and hcp Co above bcc."], "caution": "The crystal's structure or ground state is in some doubt; see the notes after the results.", "structure": {"cell": {"a": 6.474, "b": 3.506, "c": 8.672}, "sites": [["Hf", "4c", 0.2207, 0.25, 0.1634], ["P", "4c", 0.0932, 0.25, 0.8558], ["P", "4c", 0.1088, 0.25, 0.4607]], "relaxed_in": "r²SCAN", "starting_structure": "a calculated one from the Materials Project", "slab": {"atoms": 24, "thickness_A": 17.3, "surface_cell": {"a": 3.51, "b": 6.47, "gamma": 90.0}}}, "values": {"mean_surface_energy_J_per_m2": 1.39, "work_function_eV": [5.55, 4.01], "mean_tensile_surface_stress_averaged_over_directions_N_per_m": 1.3, "outer_atoms_move_out_from_slab_middle_A": [{"P": 0.1}, {"P": 0.04}]}, "ground_state": {"method": "r²SCAN", "program": "dft", "energy_above_hull_meV_per_atom": 6, "magnetic_order": "none"}, "notes_on_the_results": {"notes": ["The cut breaks 26.4 Hf–P (2.68 to 2.79 Å) bonds per nm², besides 8.8 P–P (2.76 Å) contacts, for the two new faces together.", "The remaining notes are on the crystal's structure and ground state.", "The crystal lies 6 meV per atom above another structure of this formula, one from Alexandria in space group I4/mcm."]}, "run_times": {"this_property": ["The learned potential PET-OMat, first guess at the structure, which DFT may not use (12 atoms): 8 s on 4 vCPUs (Intel Xeon).", "The learned potential PET-OMat, screening and relaxations of candidate slabs, 3 runs (at most 112 atoms): from 67 s (1 face) to 5.2 min (14 faces) on 16 vCPUs (AMD EPYC), summing to 7.5 min.", "r²SCAN relaxation in a fixed cell, 3 runs (cell with vacuum): from 71 s (24 atoms, 55 k-points, 8 steps) to 1.8 min (60 atoms, 20 k-points, 6 steps) on 16 vCPUs (AMD EPYC), summing to 4.5 min.", "r²SCAN single point, 6 runs: from 23 s (12 atoms, 1,232 k-points) to 75 s (60 atoms, 42 k-points, cell with vacuum) on 16 vCPUs (AMD EPYC), summing to 4.6 min.", "Together these used 4.4 vCPU-hours.", "These runs were for 3 cuts of its faces together."]}}